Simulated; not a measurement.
{"formula": "CaFeSi2O6", "space_group": "C2/c", "property": "surface energy and band edges", "of": {"face": "(0 0 1)", "termination": "half a plane of O, with O at 0.79 Å, O at 0.89 Å and Si at 1.19 Å beneath it as cut"}, "method": {"name": "r²SCAN+U (U = 2.5 eV on Fe) on a slab", "program": "dft"}, "notes": ["Those differ slightly, which adds to the error of any difference between the runs, and can by itself fail a check.", "The cut leaves half of one plane on each side, and a face that ends in a whole plane can have very different values.", "The cut breaks 9.0 Ca–O (2.33 to 2.73 Å), 4.5 Fe–O (2.16 Å) and 4.5 Si–O (1.67 to 1.69 Å) bonds per nm², for the two new faces together.", "In the slab, the orbitals that have a U started from the crystal's own filling. The free atoms were slightly shaken. The outer ions' other fillings weren't searched, and one may lie lower.", "The slab is bare and stoichiometric. A learned potential (PET-OMat) chose its cut and starting positions, from which r²SCAN+U relaxed it, with its middle held.", "The remaining notes are on the crystal's structure and ground state.", "In our tests on oxides, the gap in r²SCAN with a U missed measured ones by 0.5 eV on average, and was about as often too wide as too narrow.", "r²SCAN+U can choose the wrong magnetic order, or give one to a crystal that really has none."], "caution": "Some of these results are doubtful; see the notes after them.", "structure": {"cell": {"a": 9.848, "b": 9.034, "c": 5.256, "beta": 104.67}, "sites": [["Ca", "4e", 0, 0.1999, 0.25], ["Fe", "4e", 0, 0.5912, 0.25], ["Si", "8f", 0.2117, 0.0926, 0.7658], ["O", "8f", 0.1199, 0.4085, 0.1546], ["O", "8f", 0.1359, 0.2461, 0.6751], ["O", "8f", 0.1499, 0.0197, 0.006]], "relaxed_in": "r²SCAN+U (U = 2.5 eV on Fe)", "starting_structure": "a measured one from the Crystallography Open Database", "slab": {"atoms": 120, "thickness_A": 15.3, "surface_cell": {"a": 9.03, "b": 9.85, "gamma": 90.0}}}, "values": {"surface_energy_J_per_m2": null, "ionisation_energy_eV": null, "electron_affinity_eV": null}, "ground_state": {"method": "r²SCAN+U", "program": "dft", "energy_above_hull_meV_per_atom": 0, "magnetic_order": "antiferromagnetic"}, "notes_on_the_results": {"notes": ["The slab, or the cell that it's set against, may not have kept the crystal's state of spins and orbitals. More than 3.5 Å below the face, neighbouring atoms move 0.7 Å against each other as the slab relaxes, so it may no longer be a piece of this crystal. So its figures are unreliable, and none is given as a value."], "on_the_method": {"known_error": "None applies, since it gives no value."}}, "run_times": {"this_property": ["The learned potential PET-OMat, first guess at the structure, which DFT may not use (40 atoms): 15 s on 4 vCPUs (AMD EPYC).", "The learned potential PET-OMat, screening and relaxations of candidate slabs, 5 runs: from 10 s (at most 96 atoms) to 17 min (at most 200 atoms, 11 faces) on 16 vCPUs (Intel Xeon), summing to 26 min.", "r²SCAN+U relaxation in a fixed cell, 5 runs (spin-polarised): from 1.9 min (40 atoms, 32 k-points, 9 steps) to 6.0 min (80 atoms, 8 k-points, cell with vacuum, 7 steps) on 16 vCPUs (AMD EPYC), summing to 19 min.", "r²SCAN+U single point, 7 runs (spin-polarised): from 15 s (40 atoms, 32 k-points) to 4.3 min (120 atoms, 9 k-points, cell with vacuum) on 16 vCPUs (AMD EPYC), summing to 9.7 min.", "r²SCAN+U relaxation in a fixed cell (120 atoms, 4 k-points, spin-polarised, cell with vacuum, 8 steps): 67 min on 16 vCPUs (AMD EPYC).", "r²SCAN+U relaxation in a fixed cell (80 atoms, 8 k-points, spin-polarised, cell with vacuum, 23 steps): 2.9 h on 32 vCPUs (AMD EPYC).", "r²SCAN+U relaxation in a fixed cell, with its SCF unconverged (80 atoms, 8 k-points, spin-polarised, cell with vacuum): 17 min on 16 vCPUs (AMD EPYC).", "r²SCAN+U single point with band energies, 2 runs (40 atoms, bands at 1 k-point, spin-polarised): 10 s (12 k-points) and 14 s (20 k-points) on 16 vCPUs (AMD EPYC).", "HSE06 single point with band energies (40 atoms, 12 k-points, bands at 3 k-points, spin-polarised): 85 s on 16 vCPUs (AMD EPYC).", "PBEsol+U single point, 2 runs (40 atoms, 6 k-points, spin-polarised): 8 to 18 s each on 4 vCPUs.", "PBEsol+U search for the lowest filling of the orbitals (40 atoms, 6 k-points, spin-polarised, light settings): 81 s on 4 vCPUs (Intel Xeon 6975P-C).", "HSE06 single point with band energies (40 atoms, 12 k-points, bands at 3 k-points, spin-polarised): 9.0 min on 16 vCPUs (AMD EPYC).", "Together these used 133 vCPU-hours.", "These runs were for 4 cuts of its faces together."]}}